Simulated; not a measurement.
{"formula": "MgZn3Se4", "space_group": "I-42m", "property": "point defect", "of": {"defect": "F on Se's site"}, "method": {"name": "HSE06 supercell at one k-point, with the atoms held where r²SCAN left them after a search in PBEsol, and corrected for its size", "program": "VASP 6.6.1, with our DFT code for the band gap and the permittivities, and pydefect 0.10.1 for the correction", "known_error": "Twenty donors' levels were 0.13 eV from measured ones on average, but the eight deeper than 0.1 eV were 0.3 off and the worst 1.2."}, "notes": ["Charges from +1 to −1 were calculated, in a supercell of 48 atoms whose images lie 10.7 Å apart. There, at one mean-value k-point, away from Γ, VASP relaxed ten defect structures with PBEsol, and then, with r²SCAN, the best at each charge that the defect held. A relaxation stops, often at its first step in the second functional, once it is predicted to gain under 4 meV more in the first or 8 meV in the second, and that gain is counted. One that runs out of steps may have up to 50 meV left. The size correction (after Kumagai and Oba) uses a static permittivity of 8.7.", "Only the nearest neighbours are listed, so longer bonds may be left out.", "The remaining notes are on the crystal's structure and ground state.", "The gap in r²SCAN is typically 20 to 30% too narrow, by our tests."], "caution": "Some of these results are doubtful; see the notes after them.", "structure": {"cell": {"a": 5.739, "c": 11.464}, "sites": [["Mg", "2a", 0, 0, 0], ["Zn", "2b", 0, 0, 0.5], ["Zn", "4d", 0, 0.5, 0.25], ["Se", "8i", 0.2422, 0.2422, 0.3718]], "relaxed_in": "r²SCAN", "starting_structure": "a calculated one from the Alexandria database"}, "values": {"host_band_gap_eV": 2.68, "stable_charges": [1, -1], "transition_levels": [{"charges": "+1/-1", "above_valence_band_eV": 2.29, "below_conduction_band_eV": 0.39}]}, "ground_state": {"method": "r²SCAN", "program": "our DFT code", "energy_above_hull_meV_per_atom": 11, "magnetic_order": "none"}, "notes_on_the_results": {"notes": ["VASP then ran HSE06 on four of the defect's structures and on the perfect cell, with the atoms held. Those are the states that were stable in r²SCAN or might become so, and the hybrid hasn't tested any other charge. The valence-band top is the perfect cell's highest level, moved by r²SCAN's step from its k-point to the true top, and the gap of 2.7 eV is HSE06's by our DFT code.", "As the Fermi level rises through the gap, the defect's charge goes from +1 to −1. (+1/−1) lies 2.29 eV above the valence-band top and 0.39 eV below the conduction-band bottom. It takes more than one electron at once (negative U), and there the charge 0 lies 0.36 eV higher by a hydrogen-like estimate.", "Counting from the valence-band top, the study from r²SCAN's energies, in the same gap, has (+1/−1) at 2.16 eV.", "At a charge of +1, it has 1 Mg at 1.88 Å and 1 Zn at 2.09 Å, where Se had 3 Zn at 2.46 Å and 1 Mg at 2.56 Å (of which 2 Zn are now 3.32 to 3.56 Å away), and lies 0.7 Å off the site. At a charge of −1, it has 1 Mg at 1.87 Å and 1 Zn at 2.00 Å, where Se had 3 Zn at 2.46 Å and 1 Mg at 2.56 Å (of which 2 Zn are now 2.99 to 3.06 Å away), and lies 1.3 Å off the site, and one Zn atom has moved 0.9 Å towards the defect's site.", "HSE06 often makes so wide a gap too narrow, by a few tenths of an eV or, in the widest, by over 2 eV, so levels may lie further from one edge or both than is given, and one just inside the true gap may be missed."]}, "run_times": {"this_property": ["Our DFT code, r²SCAN single point (8 atoms, 75 k-points): 8 s on 4 vCPUs (Intel Xeon 6975P-C).", "Our DFT code, HSE06 single point with band energies (8 atoms, 75 k-points, bands at 1 k-point): 45 s on 16 vCPUs (Intel Xeon).", "Our DFT code, r²SCAN single point with band energies (8 atoms, 5×5×5 k-mesh, bands at 4 k-points): 6 s on 4 vCPUs (Intel Xeon 6975P-C).", "Our DFT code, r²SCAN DFPT Γ-point phonons, permittivity and Born charges with their ground state (8 atoms, 75 k-points, further k-points of its own for the field's response): 2.3 min on 4 vCPUs (Intel Xeon Platinum 8488C).", "pydefect, finite-size charge corrections, 17 runs: 2 s each on 4 vCPUs (Intel Xeon), summing to 34 s.", "Its runs, timed or not, include those on the perfect crystal, and the semilocal search for the defect's structures."]}}